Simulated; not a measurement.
{"formula": "Cu2ZnSiSe4", "space_group": "Pmn2_1", "property": "point defect", "of": {"defect": "Se vacancy", "site": ["Se", "2a", 0, 0.3493, 0.8726]}, "method": {"name": "DD-RSH-CAM supercell at one k-point, with the atoms relaxed from where r²SCAN left them after a search in PBEsol, and corrected for its size, with r²SCAN's changes of energy in a larger supercell of 160 atoms", "program": "VASP 6.6.1, with our DFT code for the band gap and the permittivities, and pydefect 0.10.1 for the correction", "known_error": "Seven anion vacancies' levels were 0.2 eV from measured ones on average; those tests had no larger supercell and no relaxation in the hybrid."}, "notes": ["Only the nearest neighbours are listed, so longer bonds may be left out. An element's sites are numbered in the order in which the structure lists them.", "The remaining notes are on the crystal's structure and ground state.", "r²SCAN puts Cu's and Ag's filled d levels too high, so such a compound's gap is typically 0.6 to 1.1 eV too narrow, and can close."], "caution": "Some of these results are doubtful; see the notes after them.", "structure": {"cell": {"a": 7.738, "b": 6.772, "c": 6.452}, "sites": [["Cu", "4b", 0.2478, 0.1732, 0], ["Zn", "2a", 0, 0.3484, 0.4898], ["Si", "2a", 0, 0.6687, 0.9899], ["Se", "2a", 0, 0.3493, 0.8726], ["Se", "2a", 0, 0.6813, 0.3471], ["Se", "4b", 0.2399, 0.8369, 0.8703]], "relaxed_in": "r²SCAN", "starting_structure": "a calculated one from the Materials Project"}, "values": {"host_band_gap_eV": 2.39, "stable_charges": [0], "further_charges_may_be_stable": true, "transition_levels": []}, "ground_state": {"method": "r²SCAN", "program": "our DFT code", "energy_above_hull_meV_per_atom": 4, "magnetic_order": "none"}, "notes_on_the_results": {"notes": ["Charges from +2 to 0 were calculated, in a supercell of 64 atoms whose images lie 12.1 Å apart. There, at one mean-value k-point, away from Γ, VASP relaxed 33 defect structures with PBEsol, and then, with r²SCAN, the best at each charge that the defect held. A relaxation stops, often at its first step in the second functional, once it is predicted to gain under 4 meV more in the first or 8 meV in the second, and that gain is counted. One that runs out of steps may have up to 50 meV left. The size correction (after Kumagai and Oba) uses a static permittivity of 9.5 to 10.4 by axis. Each of three sites of Se had its own search through the charges. The numbers here are for the site Se1, on which the defect costs least in r²SCAN, to within 0.1 eV, in mid-gap.", "VASP then relaxed the perfect cell and one of the defect's structures in DD-RSH-CAM, on the same lattice. The perfect cell's atoms moved by up to 0.05 Å, which gained 0.38 eV, and the defect's structures were given the same moves beforehand. The valence-band top is the perfect cell's highest level, moved by r²SCAN's step from its k-point to the true top. The gap of 2.39 eV is DD-RSH-CAM's by our DFT code on r²SCAN's structure, plus the 0.17 eV by which relaxing widened it at the cell's k-point. DD-RSH-CAM's share of exact exchange falls from 100% at short range to 12% at long range, which is the inverse of the crystal's electronic permittivity, and is half way between at 0.4 Å. In our tests DD-RSH-CAM gives Cu₂O its measured gap, but makes those of CuCl, CuBr and CuI 0.5 to 0.8 eV too wide.", "With r²SCAN, VASP also relaxed the states that are stable or nearly so in a larger supercell, of 160 atoms whose images lie 15.5 Å apart, and corrected them likewise. That changed their energies by +0.03 eV at 0. DD-RSH-CAM wasn't run in that cell, and its energies at those charges are given the same changes.", "The defect seems to be neutral at every Fermi level, with no level found in the gap. No positive state was found to be stable in the gap.", "Counting from the valence-band top, the study from r²SCAN's energies, in HSE06's gap of 1.7 eV, has no level in the gap.", "At a charge of 0, one Cu atom nearby moves 1.0 Å towards the site, and then has 1 Si at 2.52 Å, 3 Se at 2.55 to 3.03 Å and 1 Cu at 2.58 Å, while one other Cu atom moves 1.0 Å towards the site.", "The defect's own relaxation in DD-RSH-CAM gained 0.08 eV at 0.", "No run was made at a negative charge, since the search stops where PBEsol shows no level of the defect's own for more electrons, so such a state isn't ruled out.", "The levels on the other sites are only for information, and are from r²SCAN's energies in the first supercell, counted from HSE06's valence-band top. On Se3 it costs 0.26 eV more in mid-gap, and has (0/−2) at 1.22 eV. On Se2 it costs 0.08 eV more in mid-gap, and has (0/−1) at 1.02 eV; (−1/−2) at 1.50 eV. Another site is within 0.1 eV of the cheapest somewhere in the gap, and its acceptor and deepest levels may differ from the reported site's by over 0.25 eV, so the real crystal may have both sites' levels.", "The study in r²SCAN has these doubts, which the hybrid hasn't tested. A separate search, for the crystal's doping limits, found this defect lower in the first supercell, with a formation energy at the valence-band top of 4.62 eV at a charge of −2, though perhaps on another site. So a stable charge or a level may be missing or wrong here.", "Another form of this crystal is 4 meV per atom lower, so this one may be unstable to a distortion that this supercell can't hold."]}, "run_times": {"this_property": ["Our DFT code, r²SCAN DFPT permittivity and Born charges with their ground state (16 atoms, 72 k-points, further k-points of its own for the field's response): 8 s on one H100 GPU.", "Our DFT code, RPA@r²SCAN dielectric matrix at one q-point with its ground state (16 atoms, 2 k-points, 1,410 empty bands, 150 eV screening cutoff): 47 s on 16 vCPUs (AMD EPYC).", "Our DFT code, DD-RSH-CAM single point (16 atoms, 54 k-points): 4.4 min on 16 vCPUs (AMD EPYC).", "Our DFT code, DD-RSH-CAM's screened stand-in single point with band energies (16 atoms, 54 k-points, bands at 3 k-points): 5.9 min on 16 vCPUs (AMD EPYC).", "Our DFT code, r²SCAN single point (16 atoms, 36 k-points): 20 s on 4 vCPUs (AMD EPYC).", "Our DFT code, HSE06 single point with band energies (16 atoms, 54 k-points, bands at 3 k-points): 4.3 min on 16 vCPUs (AMD EPYC).", "Our DFT code, r²SCAN single point with band energies (16 atoms, 54 k-points, bands at 4 k-points): 31 s on 4 vCPUs (Intel Xeon).", "Our DFT code, r²SCAN DFPT Γ-point phonons, permittivity and Born charges with their ground state (16 atoms, 72 k-points, further k-points of its own for the field's response): 24 min on 4 vCPUs (Intel Xeon Platinum 8259CL).", "pydefect, finite-size charge corrections, 27 runs: 2 to 3 s each on 4 vCPUs, summing to 56 s.", "Its runs, timed or not, include those on the perfect crystal, and the semilocal search for the defect's structures."]}}